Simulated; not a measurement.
{"formula": "SrPd7Sn2P2", "space_group": "C2/m", "property": "plasma frequency and Fermi velocity", "method": {"name": "r²SCAN", "program": "The DFT code and BoltzTraP2 26.3.1", "known_error": "In our tests on 28 metals, its plasma frequencies missed the measured ones by 13% in the median and were mostly too high, most of all in the magnets Fe and FeSn, at 1.7 and 2.6 times the measured."}, "notes": ["BoltzTraP2 interpolated the bands from 689 irreducible k-points. The sums over the Fermi surface are at 300 K, without spin–orbit coupling. The plasma frequency is Drude's, unscreened. All electrons are taken to have one mean free path λ, which isn't calculated. Correlations that make electrons heavier are left out."], "caution": "The crystal's structure or ground state is in some doubt; see the notes after the results.", "structure": {"cell": {"a": 6.303, "b": 6.15, "c": 11.728, "beta": 92.61}, "sites": [["Sr", "2a", 0, 0, 0], ["Pd", "2b", 0, 0.5, 0], ["Pd", "4i", 0.3617, 0, 0.595], ["Pd", "8j", 0.1079, 0.2428, 0.7467], ["Sn", "4i", 0.1598, 0, 0.3951], ["P", "4i", 0.3689, 0, 0.8164]], "relaxed_in": "r²SCAN", "starting_structure": "a calculated one from the Alexandria database"}, "values": {"plasma_frequency_eV": 3.94, "rms_fermi_velocity_1e5_m_per_s": 5.34, "resistivity_times_mean_free_path_1e-16_ohm_m2": 17.7, "lowest_plasma_frequency_eV": 2.7, "highest_plasma_frequency_eV": 4.52, "resistivity_times_mean_free_path_along_best_axis_1e-16_ohm_m2": 13.4, "resistivity_times_mean_free_path_along_worst_axis_1e-16_ohm_m2": 37.4}, "ground_state": {"method": "r²SCAN", "program": "dft", "energy_above_hull_meV_per_atom": 111, "magnetic_order": "none"}, "notes_on_the_results": {"notes": ["The plasma frequency is 4.52 eV at 2° from the normal to the bc plane, 4.35 along b and 2.70 at 2° from c, with a root mean square of 3.94. On their own k-mesh, these sums have 0.39 states per eV and atom at the Fermi level.", "The resistivity times λ is 13.4 × 10⁻¹⁶ Ω m² normal to the bc plane, 14.6 along b and 37.4 along c, with a harmonic mean of 17.7.", "The remaining notes are on the crystal's structure and ground state.", "Started from a learned potential's guess instead, DFT relaxes the crystal into another form, with space group C2/m and 18.70 Å³ per atom, which is 5 meV per atom lower."]}, "run_times": {"this_property": ["r²SCAN single point with band energies, 5 runs (12 atoms, 196 k-points): from 18 s to 45 s (both of those: bands at 320 k-points) on 16 vCPUs (Intel Xeon), summing to 2.5 min.", "BoltzTraP2, band interpolation and Boltzmann transport, 3 runs (12 atoms, 8 bands): from 4 s (95 irreducible k-points) to 5 s (689 irreducible k-points) on 4 vCPUs (Intel Xeon), summing to 13 s.", "Together these used 40 vCPU-minutes."]}}